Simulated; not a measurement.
{"material": "amorphous Al₀.₅B₀.₅O₁.₀₉N₀.₂₇ on GaN", "family": "amorphous insulators on GaN and silicon carbide", "design": {"channel": "GaN", "host": "B", "guest": "Al", "share": 0.5, "nitrogen": 0.2}, "what": "one cell of amorphous Al₀.₅B₀.₅O₁.₀₉N₀.₂₇", "formula": "Al28B28N16O60", "method": "Quenched from the melt with the learned potential PET-MAD, which also gave the vibrations, and relaxed with its cell in r²SCAN (our DFT code). The gap with vibrations is from one snapshot, so its difference from the gap at rest is noisy. A gap is at Γ. It passes over one filled level for every 20 anions, and up to as many empty ones that are spread over fewer than ten atoms. The optical permittivity is from r²SCAN in VASP.", "check_against_measurements": {"summary": "Barriers for holes were compared with 18 photoemission values from three groups, mostly of simple oxides on GaN. A change of insulator within one group's values was 0.63 eV off, against 1.03 eV for predicting no change, but among the metal oxides alone it was hardly better than predicting no change. Barriers for electrons failed the same check (1.6 eV off, no better than no change), and oxynitrides, the interface's own dipole and the other properties are unchecked.", "properties": {"barrier for holes": {"bar": "missed, with an error in a change of 0.63 eV, where 0.5 was allowed and predicting no change gives 1.03", "least_change_taken_as_resolved": "0.65 eV"}}, "failed": {"barrier for electrons": "an error in a change of 1.63 eV, against a bar of 0.50 and 1.60 for predicting no change"}}, "known_limit": "Against 12 measured cases on GaN and SiC, ten of this method's conduction edges were within about 0.8 eV, as often high as low. MgO's was about 3 eV too low, and that of an oxide of Al and Ti 1.5 eV too high. So a change in the barrier for electrons between insulators was no better than predicting none.", "caveats": ["By our own rule, a cell is partly crystallised if its cations' strongest Bragg peak is over half a perfect crystal's. Glassy ones have 0.15 to 0.4 of it, and some lie between.", "The hybrid's gaps of these glasses can miss those of real films by about 2 eV either way. Silica's is 9.9 eV against a measured 8.9 (Afanas'ev and Stesmans, 2000), and MgO's barriers on GaN are 2.3 eV for holes and 0.1 for electrons, against a measured 1.2 and 2.8 (Supardan and colleagues, 2019)."], "quench_ps": 14.4, "partly_crystallised": false, "density_g_cm3": 2.356, "optical_permittivity_zz": 2.559, "gap_ev": {"r2scan": 4.432, "hse06": 5.38, "dielectric_dependent_pbe0": 7.403, "dielectric_dependent_pbe0_with_vibrations": 6.963}, "cations": {"Al": {"anions_around": 4.429, "median_bond_angstrom": 1.825}, "B": {"anions_around": 3.036, "median_bond_angstrom": 1.415}}, "largest_force_left_ev_angstrom": 0.023, "structure_from_learned_potential": {"lattice_angstrom": [[11.662, 0.0, 0.0], [0.0, 11.662, 0.0], [0.0, 0.0, 11.662]], "sites_fractional": [["B", 0.5028, 0.4353, 0.9243], ["Al", 0.2938, 0.8806, 0.0106], ["N", 0.246, 0.5969, 0.8528], ["O", 0.4341, 0.4841, 0.4638], ["O", 0.5982, 0.3003, 0.7679], ["O", 0.3023, 0.892, 0.6548], ["B", 0.996, 0.7298, 0.6697], ["B", 0.4815, 0.8559, 0.3885], ["Al", 0.3882, 0.0791, 0.9734], ["O", 0.0911, 0.4826, 0.6913], ["O", 0.8154, 0.1427, 0.4491], ["Al", 0.5033, 0.9933, 0.1917], ["N", 0.3837, 0.9242, 0.4197], ["B", 0.5002, 0.3579, 0.7455], ["O", 0.5363, 0.5099, 0.255], ["O", 0.6951, 0.5913, 0.3847], ["Al", 0.9461, 0.4988, 0.6194], ["O", 0.2488, 0.0237, 0.9627], ["Al", 0.5818, 0.5764, 0.7436], ["N", 0.4918, 0.4669, 0.8156], ["O", 0.997, 0.404, 0.503], ["O", 0.723, 0.5792, 0.7758], ["O", 0.9547, 0.7791, 0.5638], ["Al", 0.9375, 0.1205, 0.35], ["O", 0.2397, 0.3196, 0.7525], ["O", 0.9779, 0.8476, 0.1667], ["N", 0.7966, 0.2168, 0.6323], ["B", 0.0537, 0.8975, 0.0969], ["B", 0.2901, 0.6989, 0.913], ["O", 0.8845, 0.5289, 0.309], ["O", 0.8738, 0.0747, 0.2155], ["B", 0.7365, 0.8849, 0.9056], ["Al", 0.3905, 0.7898, 0.7283], ["N", 0.6224, 0.0791, 0.1215], ["N", 0.1048, 0.7447, 0.7134], ["Al", 0.8758, 0.9227, 0.2454], ["B", 0.4656, 0.2879, 0.0748], ["Al", 0.6404, 0.6829, 0.4965], ["B", 0.5817, 0.8042, 0.799], ["B", 0.3008, 0.3336, 0.656], ["O", 0.6108, 0.6979, 0.2313], ["O", 0.1139, 0.2178, 0.9098], ["B", 0.8472, 0.693, 0.5763], ["Al", 0.1979, 0.6866, 0.4067], ["O", 0.154, 0.6304, 0.2612], ["B", 0.6983, 0.0335, 0.0383], ["Al", 0.0174, 0.072, 0.6954], ["Al", 0.106, 0.0654, 0.9234], ["N", 0.1139, 0.0136, 0.559], ["B", 0.0317, 0.2799, 0.9652], ["O", 0.8396, 0.9271, 0.8765], ["B", 0.4492, 0.2124, 0.2851], ["O", 0.114, 0.9946, 0.787], ["O", 0.0343, 0.9884, 0.0302], ["Al", 0.2563, 0.9294, 0.5159], ["O", 0.72, 0.2685, 0.1431], ["O", 0.2617, 0.0802, 0.4349], ["O", 0.7882, 0.4073, 0.428], ["O", 0.0029, 0.2373, 0.6947], ["O", 0.3378, 0.6663, 0.6429], ["O", 0.875, 0.3957, 0.7028], ["B", 0.8908, 0.2842, 0.6821], ["N", 0.4209, 0.0942, 0.2839], ["Al", 0.0213, 0.8991, 0.4908], ["B", 0.8376, 0.1173, 0.5659], ["B", 0.6265, 0.1955, 0.1521], ["Al", 0.6117, 0.4082, 0.1604], ["Al", 0.4238, 0.628, 0.5221], ["N", 0.5495, 0.882, 0.2908], ["O", 0.3057, 0.7042, 0.0339], ["B", 0.1682, 0.5771, 0.9342], ["Al", 0.7478, 0.2813, 0.4858], ["O", 0.9141, 0.4705, 0.1197], ["O", 0.8874, 0.5939, 0.8938], ["O", 0.8599, 0.5831, 0.5081], ["O", 0.4706, 0.0686, 0.8504], ["N", 0.2994, 0.81, 0.8616], ["O", 0.6886, 0.803, 0.8382], ["B", 0.8332, 0.608, 0.7934], ["O", 0.3428, 0.6523, 0.3857], ["O", 0.4168, 0.9542, 0.0683], ["O", 0.0199, 0.3876, 0.9091], ["B", 0.864, 0.0394, 0.9073], ["Al", 0.4033, 0.5217, 0.3202], ["Al", 0.9629, 0.5114, 0.9869], ["B", 0.6429, 0.5864, 0.2567], ["O", 0.1624, 0.5874, 0.517], ["O", 0.5166, 0.8939, 0.7557], ["O", 0.5958, 0.0659, 0.6867], ["O", 0.5615, 0.5983, 0.5958], ["B", 0.8362, 0.5102, 0.1951], ["O", 0.4219, 0.2866, 0.3686], ["O", 0.7526, 0.8447, 0.2472], ["Al", 0.8659, 0.2136, 0.1508], ["O", 0.0718, 0.1587, 0.4068], ["B", 0.144, 0.0922, 0.4656], ["N", 0.7188, 0.519, 0.1799], ["O", 0.2888, 0.4783, 0.2336], ["B", 0.643, 0.8077, 0.2553], ["O", 0.6034, 0.2677, 0.5221], ["O", 0.5157, 0.708, 0.7894], ["O", 0.7481, 0.7524, 0.5638], ["O", 0.9427, 0.0959, 0.8466], ["B", 0.8005, 0.5303, 0.409], ["N", 0.4236, 0.3306, 0.6542], ["Al", 0.1902, 0.6126, 0.6865], ["O", 0.9441, 0.9585, 0.3777], ["B", 0.5272, 0.0191, 0.7654], ["Al", 0.1439, 0.4366, 0.498], ["N", 0.5237, 0.2633, 0.1886], ["O", 0.1156, 0.4395, 0.3348], ["Al", 0.4616, 0.3388, 0.5016], ["B", 0.1853, 0.5092, 0.2703], ["O", 0.5135, 0.7605, 0.4648], ["N", 0.0996, 0.5839, 0.024], ["O", 0.7937, 0.0905, 0.9927], ["O", 0.8968, 0.0303, 0.6078], ["O", 0.6729, 0.9263, 0.9944], ["O", 0.3928, 0.2171, 0.0246], ["O", 0.1558, 0.8252, 0.4436], ["O", 0.2495, 0.3481, 0.5483], ["Al", 0.6357, 0.2058, 0.6639], ["Al", 0.1728, 0.687, 0.1167], ["O", 0.1635, 0.8404, 0.0945], ["Al", 0.1872, 0.8687, 0.7554], ["Al", 0.9603, 0.3979, 0.3537], ["N", 0.9012, 0.6487, 0.6909], ["O", 0.9694, 0.2473, 0.053], ["Al", 0.0958, 0.3433, 0.775], ["N", 0.5147, 0.3933, 0.0295], ["B", 0.3607, 0.0353, 0.373], ["O", 0.9201, 0.2699, 0.2864]]}, "structure_after_r2scan": {"lattice_angstrom": [[11.833, 0.032, -0.02], [0.032, 11.524, 0.129], [-0.02, 0.129, 11.591]], "sites_fractional": [["B", 0.4985, 0.4386, 0.9234], ["Al", 0.2915, 0.879, 0.0094], ["N", 0.2443, 0.5921, 0.8548], ["O", 0.4375, 0.4832, 0.4665], ["O", 0.6027, 0.3079, 0.7658], ["O", 0.3022, 0.8926, 0.6524], ["B", 0.997, 0.7281, 0.6689], ["B", 0.4824, 0.8565, 0.3874], ["Al", 0.3814, 0.0826, 0.972], ["O", 0.0925, 0.4796, 0.6897], ["O", 0.8167, 0.1424, 0.45], ["Al", 0.5007, 0.9947, 0.1868], ["N", 0.3827, 0.9219, 0.4161], ["B", 0.5009, 0.3583, 0.7446], ["O", 0.5372, 0.5121, 0.2572], ["O", 0.6966, 0.5935, 0.385], ["Al", 0.9479, 0.4979, 0.6194], ["O", 0.2451, 0.0247, 0.9622], ["Al", 0.586, 0.5763, 0.7454], ["N", 0.4881, 0.4688, 0.8131], ["O", 0.9986, 0.4051, 0.5026], ["O", 0.7252, 0.5789, 0.7784], ["O", 0.956, 0.7784, 0.5615], ["Al", 0.936, 0.1215, 0.3489], ["O", 0.2417, 0.3149, 0.7545], ["O", 0.9785, 0.8451, 0.1709], ["N", 0.8002, 0.2147, 0.6344], ["B", 0.0532, 0.8965, 0.1], ["B", 0.2868, 0.695, 0.9142], ["O", 0.8837, 0.5323, 0.3068], ["O", 0.8714, 0.0768, 0.2148], ["B", 0.7337, 0.8868, 0.9013], ["Al", 0.3891, 0.7893, 0.7289], ["N", 0.62, 0.0808, 0.1168], ["N", 0.1053, 0.7431, 0.7101], ["Al", 0.876, 0.9229, 0.246], ["B", 0.4646, 0.2901, 0.077], ["Al", 0.6424, 0.6834, 0.4979], ["B", 0.5793, 0.8076, 0.7971], ["B", 0.3027, 0.3288, 0.6574], ["O", 0.6111, 0.7021, 0.2301], ["O", 0.1101, 0.2186, 0.9081], ["B", 0.8484, 0.6935, 0.5759], ["Al", 0.2031, 0.6871, 0.4061], ["O", 0.1578, 0.6295, 0.2634], ["B", 0.695, 0.0357, 0.0335], ["Al", 0.018, 0.0697, 0.6936], ["Al", 0.1023, 0.0638, 0.9226], ["N", 0.114, 0.013, 0.558], ["B", 0.0288, 0.281, 0.9642], ["O", 0.8394, 0.9241, 0.8805], ["B", 0.4505, 0.2112, 0.2859], ["O", 0.113, 0.9923, 0.7871], ["O", 0.0329, 0.9908, 0.0344], ["Al", 0.2565, 0.9294, 0.512], ["O", 0.7184, 0.2708, 0.1417], ["O", 0.2571, 0.076, 0.4278], ["O", 0.7908, 0.4084, 0.4294], ["O", 0.005, 0.2355, 0.6928], ["O", 0.3393, 0.6647, 0.6443], ["O", 0.8765, 0.3944, 0.7035], ["B", 0.8935, 0.2823, 0.6827], ["N", 0.4163, 0.0944, 0.2775], ["Al", 0.0251, 0.8975, 0.4891], ["B", 0.8392, 0.1145, 0.5677], ["B", 0.6266, 0.1967, 0.1505], ["Al", 0.6101, 0.4114, 0.1606], ["Al", 0.427, 0.6278, 0.5239], ["N", 0.5517, 0.8862, 0.2917], ["O", 0.3026, 0.7014, 0.0356], ["B", 0.1686, 0.5691, 0.9375], ["Al", 0.7491, 0.2808, 0.4861], ["O", 0.9079, 0.4675, 0.1187], ["O", 0.8865, 0.5993, 0.898], ["O", 0.862, 0.5839, 0.5073], ["O", 0.4601, 0.0765, 0.8468], ["N", 0.2969, 0.8074, 0.8604], ["O", 0.687, 0.8085, 0.8299], ["B", 0.834, 0.6086, 0.7955], ["O", 0.3463, 0.6548, 0.3862], ["O", 0.4133, 0.9533, 0.0659], ["O", 0.0196, 0.3906, 0.9074], ["B", 0.8629, 0.0381, 0.908], ["Al", 0.4055, 0.5234, 0.3222], ["Al", 0.9634, 0.5123, 0.9888], ["B", 0.6433, 0.5886, 0.2578], ["O", 0.1678, 0.5851, 0.5164], ["O", 0.5099, 0.8982, 0.7605], ["O", 0.602, 0.0675, 0.6988], ["O", 0.5644, 0.596, 0.597], ["B", 0.8332, 0.5108, 0.1943], ["O", 0.4273, 0.2808, 0.3737], ["O", 0.7523, 0.8483, 0.2472], ["Al", 0.8633, 0.2182, 0.1499], ["O", 0.0696, 0.1606, 0.4032], ["B", 0.1417, 0.0926, 0.4626], ["N", 0.7174, 0.5211, 0.1809], ["O", 0.2914, 0.4757, 0.2403], ["B", 0.644, 0.8119, 0.2556], ["O", 0.6077, 0.2685, 0.5254], ["O", 0.5172, 0.7087, 0.788], ["O", 0.7499, 0.7534, 0.5625], ["O", 0.9427, 0.0935, 0.8474], ["B", 0.8021, 0.5322, 0.4088], ["N", 0.4243, 0.3248, 0.6569], ["Al", 0.192, 0.6097, 0.6865], ["O", 0.9456, 0.9589, 0.3772], ["B", 0.5234, 0.0238, 0.77], ["Al", 0.1442, 0.4335, 0.5009], ["N", 0.5257, 0.2643, 0.1906], ["O", 0.1157, 0.4355, 0.3336], ["Al", 0.4666, 0.3361, 0.5044], ["B", 0.1876, 0.5058, 0.2724], ["O", 0.5154, 0.7606, 0.4659], ["N", 0.101, 0.5779, 0.0281], ["O", 0.7912, 0.0914, 0.9896], ["O", 0.8988, 0.0261, 0.6097], ["O", 0.6666, 0.9307, 0.9857], ["O", 0.3922, 0.219, 0.0284], ["O", 0.1576, 0.8258, 0.4413], ["O", 0.2506, 0.3437, 0.5493], ["Al", 0.6425, 0.2075, 0.6688], ["Al", 0.1716, 0.6845, 0.1174], ["O", 0.1614, 0.8391, 0.0944], ["Al", 0.187, 0.8677, 0.7511], ["Al", 0.9623, 0.3994, 0.3525], ["N", 0.9019, 0.648, 0.6917], ["O", 0.9668, 0.246, 0.0513], ["Al", 0.0992, 0.3385, 0.7764], ["N", 0.5114, 0.3981, 0.0311], ["B", 0.3573, 0.0337, 0.367], ["O", 0.9178, 0.273, 0.2849]]}, "run_times": ["r²SCAN and HSE06 on the channel's crystal in our DFT code (4 atoms): 11 s on 16 vCPUs (Intel Xeon).", "melt, quench and vibrations of the glass with PET-MAD, 6 runs (132 atoms): 3,272 to 4,086 s each on 4 vCPUs (AMD EPYC).", "r²SCAN relaxation of the glass in our DFT code, 6 runs (132 atoms): 160 to 416 s each on 16 vCPUs (AMD EPYC, Intel Xeon).", "levels of the glass in our DFT code, once with HSE06 and twice with dielectric-dependent PBE0, 6 runs (132 atoms): 178 to 920 s each on 16 vCPUs (AMD EPYC, Intel Xeon).", "melt and quench of the insulator on the channel with PET-MAD, 10 runs (318 atoms): 920 to 4,682 s each on 16 vCPUs (AMD EPYC, Intel Xeon).", "r²SCAN relaxation of the stack in our DFT code, 10 runs (408 atoms): 345 to 1,339 s each on 16 vCPUs (AMD EPYC, Intel Xeon)."]}